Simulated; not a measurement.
{"formula": "C18H12O14Yb2", "space_group": "P-1", "property": "refractive index and optical absorption", "method": {"name": "r²SCAN+rVV10 by independent particles, moved to HSE06's gap, without excitons, local fields, phonons or spin–orbit coupling", "program": "dft", "known_error": "We have no test on compounds of ytterbium, and in our tests on 54 other crystals with direct gaps over 1.2 eV, it missed the refractive index measured below the gap by 3% on average."}, "notes": ["Spin–orbit coupling, which is left out, splits a partly filled f shell, and may change the gap and this spectrum markedly.", "The onsets share the error of HSE06's gap. We have no test on such magnets, and in our tests on 44 magnetic insulators of 3d metals HSE06 missed the measured gap by 0.7 eV on average.", "Coordinates of k are in the reciprocal axes of the conventional cell.", "The remaining notes are on the crystal's structure and ground state.", "r²SCAN binds trivalent Yb too weakly, by about 0.6 eV for each Yb atom beyond its usual error, and divalent YbCl₂ by 0.4, in our tests against measurement. It also puts Yb's filled 4f levels too high, which narrows the gap of a compound of divalent Yb or closes it.", "Beside the open 4f shell of trivalent Ce, Eu or Yb, the gap in r²SCAN+rVV10 usually opens at the 4f levels, and was 4 to 8 times too narrow in our tests on five oxides.", "r²SCAN+rVV10 can choose the wrong magnetic order, or give one to a crystal that really has none."], "caution": "Some of these results are doubtful; see the notes after them.", "structure": {"cell": {"a": 6.992, "b": 7.47, "c": 10.1, "alpha": 74.52, "beta": 71.4, "gamma": 87.8}, "sites": [["Yb", "2i", 0.1882, 0.2837, 0.4862], ["H", "2i", 0.2306, 0.4157, 0.146], ["H", "2i", 0.1847, 0.8027, 0.093], ["H", "2i", 0.3399, 0.3925, 0.8936], ["H", "2i", 0.2793, 0.6625, 0.3357], ["H", "2i", 0.433, 0.8049, 0.8537], ["H", "2i", 0.496, 0.5868, 0.3352], ["C", "2i", 0.0621, 0.4892, 0.8571], ["C", "2i", 0.1229, 0.4646, 0.7087], ["C", "2i", 0.1298, 0.451, 0.0822], ["C", "2i", 0.1913, 0.4394, 0.9403], ["C", "2i", 0.2132, 0.9911, 0.2793], ["C", "2i", 0.3238, 0.8877, 0.052], ["C", "2i", 0.3608, 0.9981, 0.1339], ["C", "2i", 0.4182, 0.9296, 0.5593], ["C", "2i", 0.4622, 0.8889, 0.9184], ["O", "2i", 0.0267, 0.5343, 0.6217], ["O", "2i", 0.1138, 0.8378, 0.3508], ["O", "2i", 0.1986, 0.1324, 0.325], ["O", "2i", 0.2494, 0.9914, 0.6091], ["O", "2i", 0.2652, 0.3583, 0.672], ["O", "2i", 0.3608, 0.5525, 0.3372], ["O", "2i", 0.4699, 0.7656, 0.5955]], "relaxed_in": "r²SCAN+rVV10", "starting_structure": "a measured one from the Crystallography Open Database"}, "values": {"refractive_index_at_long_wavelengths": 1.64, "electronic_permittivity": 2.69, "refractive_index_at_589_nm": 1.66, "refractive_index_at_589_nm_by_polarisation": {"at 31° from b": 1.59, "at 30° from a": 1.63, "at 46° from c": 1.75}, "birefringence_at_long_wavelengths": 0.15, "birefringence_at_589_nm": 0.161, "abbe_number": 47, "onset_of_direct_absorption_at_1_per_μm_eV": 4.12, "onset_above_band_gap_eV": 0.0, "onset_of_direct_absorption_at_10_per_μm_eV": 6.97, "direct_absorption_at_589_nm_per_μm": 0, "efficiency_of_an_ideal_solar_cell_0.5_μm_thick_by_direct_absorption_percent": 0.0}, "ground_state": {"method": "r²SCAN+rVV10", "program": "dft", "energy_above_hull_meV_per_atom": 132, "magnetic_order": "antiferromagnetic", "kind_of_order_is_decided_in_this_method": false}, "notes_on_the_results": {"notes": ["The shift to HSE06's gap, of 3.37 eV, is probably set by d or f levels. It would then be false for the other transitions, and this spectrum far from the real one.", "Every transition is moved up by 3.37 eV, which makes the least direct gap 4.12 eV, as in HSE06. That is also its band gap.", "The transition across r²SCAN+rVV10's least direct gap, at a point near k = (−0.3, 0.3, 0.06), is forbidden or nearly so: its Kane energy 2|p|²/m is under 0.01 eV. No transition at that point up to 3.0 eV higher has a mean Kane energy of 1 eV.", "Some polarisation reaches 1 per μm at 4.12 eV, and at 4.46 eV all of them do, a spread of 0.34 eV. The first polarisation lies at 38° from b and the last at 29° from c, 67° apart. In between, the strongest absorption falls back to 0.01 per μm, at 4.26 eV.", "Up to 11 eV, the mean ε₂, smoothed, has peaks of 0.28 at 4.8 eV, 5.5 at 7.3 eV, 1.2 at 8.1 eV and 4.6 at 8.9 eV.", "The shift exceeds the gap that it corrects, so the strength of the absorption near the edge is uncertain. Where that absorption is strong, the index is uncertain too, even at long wavelengths. In a magnet one shift for all transitions is crude, and those within an ion's own shell, which colour many such crystals, are missing. Local fields, which are strong in a molecule or a molecular ion, would lower the index most along its bonds, and can halve the birefringence, though they hardly changed a carbonate's. r²SCAN+rVV10 misplaces the f levels of Yb, so the transitions from or to them are unreliable.", "The remaining notes are on the crystal's structure and ground state.", "The magnetic order is undecided, since the lowest states are too close to rank with confidence.", "The gap depends on the order: in r²SCAN+rVV10 and on the same k-points, another state, with a net moment of 1.0 μB per formula unit, has a gap that is 0.06 eV narrower."]}, "run_times": {"this_property": ["HSE06 single point with band energies (46 atoms, 18 k-points, bands at 9 k-points, spin-polarised): 54 min on 16 vCPUs (AMD EPYC).", "r²SCAN+rVV10 single point with independent-particle optics, 2 runs (46 atoms, 100 k-points, spin-polarised): 11 min (1 k-point for the optics, 66 empty bands) and 70 min (125 empty bands) on 16 vCPUs (AMD EPYC).", "Together these used 36 vCPU-hours."]}}